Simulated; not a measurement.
{"material": "amorphous ScTaO₄ on 4H-SiC", "family": "amorphous insulators on GaN and silicon carbide", "design": {"channel": "4H-SiC", "host": "Sc", "guest": "Ta", "share": 0.5, "nitrogen": 0}, "what": "one periodic stack of amorphous ScTaO₄ and 4H-SiC(0001), with two interfaces", "formula": "Sc16Ta16C120H24O76Si120", "method": "Quenched from the melt with the learned potential PET-MAD, and partly relaxed in r²SCAN with the channel's inner planes held. The barriers use this stack's line-up, HSE06 edges for the channel, and dielectric-dependent PBE0 edges for the vibrating glass. The channel is two mirrored halves, whose backs are capped with hydrogen and face each other across a gap.", "check_against_measurements": {"summary": "Barriers for holes were compared with 18 photoemission values from three groups, mostly of simple oxides on GaN. A change of insulator within one group's values was 0.63 eV off, against 1.03 eV for predicting no change, but among the metal oxides alone it was hardly better than predicting no change. Barriers for electrons failed the same check (1.6 eV off, no better than no change), and oxynitrides, the interface's own dipole and the other properties are unchecked.", "properties": {"barrier for holes": {"bar": "missed, with an error in a change of 0.63 eV, where 0.5 was allowed and predicting no change gives 1.03", "least_change_taken_as_resolved": "0.65 eV"}}, "failed": {"barrier for electrons": "an error in a change of 1.63 eV, against a bar of 0.50 and 1.60 for predicting no change"}}, "known_limit": "Against 12 measured cases on GaN and SiC, ten of this method's conduction edges were within about 0.8 eV, as often high as low. MgO's was about 3 eV too low, and that of an oxide of Al and Ti 1.5 eV too high. So a change in the barrier for electrons between insulators was no better than predicting none.", "caveats": ["By our own rule, a cell is partly crystallised if its cations' strongest Bragg peak is over half a perfect crystal's. Glassy ones have 0.15 to 0.4 of it, and some lie between.", "The hybrid's gaps of these glasses can miss those of real films by about 2 eV either way. Silica's is 9.9 eV against a measured 8.9 (Afanas'ev and Stesmans, 2000), and MgO's barriers on GaN are 2.3 eV for holes and 0.1 for electrons, against a measured 1.2 and 2.8 (Supardan and colleagues, 2019)."], "quench_ps": 13.8, "partly_crystallised": false, "strongest_bragg_peak_of_the_cations": 0.371, "barriers_ev": {"electrons": 0.691, "holes": 1.918}, "r2scan_gap_at_one_k_point_ev": 2.356, "largest_force_left_ev_angstrom": 0.16, "structure_from_learned_potential": {"lattice_angstrom": [[9.228, 5.328, 0.0], [-9.228, 5.328, 0.0], [0.0, 0.0, 44.291]], "sites_fractional": [["Si", 0.9944, 0.4957, 0.6186], ["Si", 0.1681, 0.8383, 0.6183], ["Si", 0.0013, 0.0032, 0.6182], ["Si", 0.1678, 0.3399, 0.6186], ["Si", 0.3345, 0.6674, 0.6182], ["Si", 0.3358, 0.1691, 0.6198], ["Si", 0.503, 0.5032, 0.6201], ["Si", 0.6673, 0.8343, 0.6202], ["Si", 0.5011, 0.0046, 0.6191], ["Si", 0.6682, 0.3318, 0.6196], ["Si", 0.8363, 0.6703, 0.6204], ["Si", 0.8375, 0.1671, 0.6171], ["C", 0.1647, 0.6657, 0.6058], ["C", 0.3348, 0.0027, 0.6042], ["C", 0.169, 0.1715, 0.6056], ["C", 0.336, 0.5026, 0.6045], ["C", 0.5003, 0.8356, 0.6054], ["C", 0.5031, 0.3355, 0.6057], ["C", 0.6694, 0.6692, 0.6054], ["C", 0.8332, 0.9994, 0.6044], ["C", 0.6694, 0.1675, 0.6047], ["C", 0.8318, 0.5005, 0.6054], ["C", 0.0013, 0.8363, 0.6046], ["C", 0.0007, 0.3349, 0.6035], ["Si", 0.1661, 0.6663, 0.5622], ["Si", 0.3335, 0.0006, 0.5619], ["Si", 0.1673, 0.1676, 0.5624], ["Si", 0.334, 0.5005, 0.5619], ["Si", 0.5, 0.8336, 0.5623], ["Si", 0.5008, 0.3339, 0.5626], ["Si", 0.6672, 0.6671, 0.5626], ["Si", 0.8329, 0.9993, 0.5619], ["Si", 0.6668, 0.1668, 0.5619], ["Si", 0.8325, 0.4999, 0.5623], ["Si", 0.9999, 0.8338, 0.5621], ["Si", 0.0001, 0.3337, 0.5614], ["C", 0.1667, 0.5, 0.5478], ["C", 0.3333, 0.8333, 0.5478], ["C", 0.1667, 1.0, 0.5478], ["C", 0.3333, 0.3333, 0.5478], ["C", 0.5, 0.6667, 0.5478], ["C", 0.5, 0.1667, 0.5478], ["C", 0.6667, 0.5, 0.5478], ["C", 0.8333, 0.8333, 0.5478], ["C", 0.6667, 1.0, 0.5478], ["C", 0.8333, 0.3333, 0.5478], ["C", 0.0, 0.6667, 0.5478], ["C", 0.0, 0.1667, 0.5478], ["Si", 0.1667, 0.5, 0.505], ["Si", 0.3333, 0.8333, 0.505], ["Si", 0.1667, 1.0, 0.505], ["Si", 0.3333, 0.3333, 0.505], ["Si", 0.5, 0.6667, 0.505], ["Si", 0.5, 0.1667, 0.505], ["Si", 0.6667, 0.5, 0.505], ["Si", 0.8333, 0.8333, 0.505], ["Si", 0.6667, 1.0, 0.505], ["Si", 0.8333, 0.3333, 0.505], ["Si", 0.0, 0.6667, 0.505], ["Si", 0.0, 0.1667, 0.505], ["C", 0.1667, 0.6667, 0.4908], ["C", 0.3333, 0.0, 0.4908], ["C", 0.1667, 0.1667, 0.4908], ["C", 0.3333, 0.5, 0.4908], ["C", 0.5, 0.8333, 0.4908], ["C", 0.5, 0.3333, 0.4908], ["C", 0.6667, 0.6667, 0.4908], ["C", 0.8333, 0.0, 0.4908], ["C", 0.6667, 0.1667, 0.4908], ["C", 0.8333, 0.5, 0.4908], ["C", 0.0, 0.8333, 0.4908], ["C", 0.0, 0.3333, 0.4908], ["Si", 0.1667, 0.6667, 0.4482], ["Si", 0.3333, 0.0, 0.4482], ["Si", 0.1667, 0.1667, 0.4482], ["Si", 0.3333, 0.5, 0.4482], ["Si", 0.5, 0.8333, 0.4482], ["Si", 0.5, 0.3333, 0.4482], ["Si", 0.6667, 0.6667, 0.4482], ["Si", 0.8333, 0.0, 0.4482], ["Si", 0.6667, 0.1667, 0.4482], ["Si", 0.8333, 0.5, 0.4482], ["Si", 0.0, 0.8333, 0.4482], ["Si", 0.0, 0.3333, 0.4482], ["C", 1.0, 0.5, 0.4341], ["C", 0.1667, 0.8333, 0.4341], ["C", 0.0, 0.0, 0.4341], ["C", 0.1667, 0.3333, 0.4341], ["C", 0.3333, 0.6667, 0.4341], ["C", 0.3333, 0.1667, 0.4341], ["C", 0.5, 0.5, 0.4341], ["C", 0.6667, 0.8333, 0.4341], ["C", 0.5, 1.0, 0.4341], ["C", 0.6667, 0.3333, 0.4341], ["C", 0.8333, 0.6667, 0.4341], ["C", 0.8333, 0.1667, 0.4341], ["Si", 1.0, 0.5, 0.3913], ["Si", 0.1667, 0.8333, 0.3913], ["Si", 0.0, 0.0, 0.3913], ["Si", 0.1667, 0.3333, 0.3913], ["Si", 0.3333, 0.6667, 0.3913], ["Si", 0.3333, 0.1667, 0.3913], ["Si", 0.5, 0.5, 0.3913], ["Si", 0.6667, 0.8333, 0.3913], ["Si", 0.5, 1.0, 0.3913], ["Si", 0.6667, 0.3333, 0.3913], ["Si", 0.8333, 0.6667, 0.3913], ["Si", 0.8333, 0.1667, 0.3913], ["C", 0.1667, 0.6667, 0.3771], ["C", 0.3333, 0.0, 0.3771], ["C", 0.1667, 0.1667, 0.3771], ["C", 0.3333, 0.5, 0.3771], ["C", 0.5, 0.8333, 0.3771], ["C", 0.5, 0.3333, 0.3771], ["C", 0.6667, 0.6667, 0.3771], ["C", 0.8333, 0.0, 0.3771], ["C", 0.6667, 0.1667, 0.3771], ["C", 0.8333, 0.5, 0.3771], ["C", 0.0, 0.8333, 0.3771], ["C", 0.0, 0.3333, 0.3771], ["H", 0.1667, 0.6667, 0.3529], ["H", 0.3333, 0.0, 0.3529], ["H", 0.1667, 0.1667, 0.3529], ["H", 0.3333, 0.5, 0.3529], ["H", 0.5, 0.8333, 0.3529], ["H", 0.5, 0.3333, 0.3529], ["H", 0.6667, 0.6667, 0.3529], ["H", 0.8333, 0.0, 0.3529], ["H", 0.6667, 0.1667, 0.3529], ["H", 0.8333, 0.5, 0.3529], ["H", 0.0, 0.8333, 0.3529], ["H", 0.0, 0.3333, 0.3529], ["Si", 0.9987, 0.5027, 0.9992], ["Si", 0.1695, 0.8354, 0.9996], ["Si", 0.0, 0.0043, 0.0001], ["Si", 0.167, 0.3337, 0.0004], ["Si", 0.3285, 0.6638, 0.0002], ["Si", 0.3306, 0.1658, 1.0], ["Si", 0.4998, 0.5029, 0.9996], ["Si", 0.6654, 0.8328, 0.0], ["Si", 0.5002, 0.0056, 0.0006], ["Si", 0.6658, 0.3374, 0.0005], ["Si", 0.8305, 0.6672, 0.9996], ["Si", 0.8313, 0.1693, 0.0006], ["C", 0.1657, 0.6682, 0.0144], ["C", 0.3328, 0.0018, 0.0147], ["C", 0.166, 0.1677, 0.0145], ["C", 0.3327, 0.5002, 0.0144], ["C", 0.4978, 0.8341, 0.0129], ["C", 0.4966, 0.3345, 0.0136], ["C", 0.6652, 0.6673, 0.0145], ["C", 0.832, 0.0012, 0.014], ["C", 0.6665, 0.1697, 0.0149], ["C", 0.8334, 0.5031, 0.0143], ["C", 0.0003, 0.8355, 0.0126], ["C", 0.0003, 0.3351, 0.0135], ["Si", 0.1664, 0.667, 0.0568], ["Si", 0.3332, 0.0003, 0.057], ["Si", 0.1666, 0.1669, 0.057], ["Si", 0.3333, 0.4999, 0.0569], ["Si", 0.4995, 0.8334, 0.0564], ["Si", 0.4992, 0.3336, 0.0566], ["Si", 0.6663, 0.6664, 0.0569], ["Si", 0.8331, 0.0001, 0.0568], ["Si", 0.6667, 0.1672, 0.0571], ["Si", 0.8335, 0.5008, 0.0567], ["Si", 0.0, 0.8335, 0.0563], ["Si", 0.0001, 0.3339, 0.0566], ["C", 0.1667, 0.5, 0.0709], ["C", 0.3333, 0.8333, 0.0709], ["C", 0.1667, 1.0, 0.0709], ["C", 0.3333, 0.3333, 0.0709], ["C", 0.5, 0.6667, 0.0709], ["C", 0.5, 0.1667, 0.0709], ["C", 0.6667, 0.5, 0.0709], ["C", 0.8333, 0.8333, 0.0709], ["C", 0.6667, 1.0, 0.0709], ["C", 0.8333, 0.3333, 0.0709], ["C", 0.0, 0.6667, 0.0709], ["C", 0.0, 0.1667, 0.0709], ["Si", 0.1667, 0.5, 0.1137], ["Si", 0.3333, 0.8333, 0.1137], ["Si", 0.1667, 1.0, 0.1137], ["Si", 0.3333, 0.3333, 0.1137], ["Si", 0.5, 0.6667, 0.1137], ["Si", 0.5, 0.1667, 0.1137], ["Si", 0.6667, 0.5, 0.1137], ["Si", 0.8333, 0.8333, 0.1137], ["Si", 0.6667, 1.0, 0.1137], ["Si", 0.8333, 0.3333, 0.1137], ["Si", 0.0, 0.6667, 0.1137], ["Si", 0.0, 0.1667, 0.1137], ["C", 0.1667, 0.6667, 0.1279], ["C", 0.3333, 0.0, 0.1279], ["C", 0.1667, 0.1667, 0.1279], ["C", 0.3333, 0.5, 0.1279], ["C", 0.5, 0.8333, 0.1279], ["C", 0.5, 0.3333, 0.1279], ["C", 0.6667, 0.6667, 0.1279], ["C", 0.8333, 0.0, 0.1279], ["C", 0.6667, 0.1667, 0.1279], ["C", 0.8333, 0.5, 0.1279], ["C", 0.0, 0.8333, 0.1279], ["C", 0.0, 0.3333, 0.1279], ["Si", 0.1667, 0.6667, 0.1706], ["Si", 0.3333, 0.0, 0.1706], ["Si", 0.1667, 0.1667, 0.1706], ["Si", 0.3333, 0.5, 0.1706], ["Si", 0.5, 0.8333, 0.1706], ["Si", 0.5, 0.3333, 0.1706], ["Si", 0.6667, 0.6667, 0.1706], ["Si", 0.8333, 0.0, 0.1706], ["Si", 0.6667, 0.1667, 0.1706], ["Si", 0.8333, 0.5, 0.1706], ["Si", 0.0, 0.8333, 0.1706], ["Si", 0.0, 0.3333, 0.1706], ["C", 1.0, 0.5, 0.1846], ["C", 0.1667, 0.8333, 0.1846], ["C", 0.0, 0.0, 0.1846], ["C", 0.1667, 0.3333, 0.1846], ["C", 0.3333, 0.6667, 0.1846], ["C", 0.3333, 0.1667, 0.1846], ["C", 0.5, 0.5, 0.1846], ["C", 0.6667, 0.8333, 0.1846], ["C", 0.5, 1.0, 0.1846], ["C", 0.6667, 0.3333, 0.1846], ["C", 0.8333, 0.6667, 0.1846], ["C", 0.8333, 0.1667, 0.1846], ["Si", 1.0, 0.5, 0.2274], ["Si", 0.1667, 0.8333, 0.2274], ["Si", 0.0, 0.0, 0.2274], ["Si", 0.1667, 0.3333, 0.2274], ["Si", 0.3333, 0.6667, 0.2274], ["Si", 0.3333, 0.1667, 0.2274], ["Si", 0.5, 0.5, 0.2274], ["Si", 0.6667, 0.8333, 0.2274], ["Si", 0.5, 1.0, 0.2274], ["Si", 0.6667, 0.3333, 0.2274], ["Si", 0.8333, 0.6667, 0.2274], ["Si", 0.8333, 0.1667, 0.2274], ["C", 0.1667, 0.6667, 0.2416], ["C", 0.3333, 0.0, 0.2416], ["C", 0.1667, 0.1667, 0.2416], ["C", 0.3333, 0.5, 0.2416], ["C", 0.5, 0.8333, 0.2416], ["C", 0.5, 0.3333, 0.2416], ["C", 0.6667, 0.6667, 0.2416], ["C", 0.8333, 0.0, 0.2416], ["C", 0.6667, 0.1667, 0.2416], ["C", 0.8333, 0.5, 0.2416], ["C", 0.0, 0.8333, 0.2416], ["C", 0.0, 0.3333, 0.2416], ["H", 0.1667, 0.6667, 0.2658], ["H", 0.3333, 0.0, 0.2658], ["H", 0.1667, 0.1667, 0.2658], ["H", 0.3333, 0.5, 0.2658], ["H", 0.5, 0.8333, 0.2658], ["H", 0.5, 0.3333, 0.2658], ["H", 0.6667, 0.6667, 0.2658], ["H", 0.8333, 0.0, 0.2658], ["H", 0.6667, 0.1667, 0.2658], ["H", 0.8333, 0.5, 0.2658], ["H", 0.0, 0.8333, 0.2658], ["H", 0.0, 0.3333, 0.2658], ["O", 0.2979, 0.331, 0.9135], ["O", 0.7924, 0.358, 0.9008], ["Ta", 0.9191, 0.0669, 0.6886], ["O", 0.3362, 0.8409, 0.9149], ["Ta", 0.2748, 0.3237, 0.7336], ["O", 0.8431, 0.8875, 0.7076], ["O", 0.3113, 0.1463, 0.9627], ["O", 0.1563, 0.6745, 0.6972], ["O", 0.042, 0.8633, 0.7851], ["O", 0.8569, 0.6887, 0.848], ["O", 0.3808, 0.5211, 0.8229], ["Ta", 0.1782, 0.6081, 0.7772], ["O", 0.0886, 0.3474, 0.8311], ["O", 0.693, 0.5429, 0.9027], ["Ta", 0.1785, 0.9622, 0.7568], ["O", 0.6373, 0.3282, 0.7863], ["O", 0.9779, 0.4728, 0.6563], ["O", 0.9915, 0.4023, 0.7095], ["O", 0.4106, 0.7329, 0.7743], ["Sc", 0.6502, 0.2062, 0.8711], ["O", 0.8224, 0.1661, 0.9635], ["O", 0.7882, 0.1267, 0.7054], ["Sc", 0.7956, 0.4583, 0.7545], ["O", 0.9965, 0.0137, 0.6552], ["O", 0.2957, 0.4911, 0.7089], ["O", 0.347, 0.1704, 0.6562], ["Sc", 0.0086, 0.7457, 0.6876], ["O", 0.7852, 0.8329, 0.9107], ["O", 0.6989, 0.3185, 0.7155], ["Sc", 0.2244, 0.3375, 0.8025], ["O", 0.3955, 0.2812, 0.7143], ["Sc", 0.8553, 0.7897, 0.811], ["Ta", 0.4455, 0.8874, 0.7456], ["Sc", 0.1825, 0.525, 0.8574], ["O", 0.6312, 0.7069, 0.8115], ["O", 0.1961, 0.5251, 0.908], ["Ta", 0.4769, 0.1748, 0.8057], ["O", 0.7473, 0.6098, 0.775], ["Ta", 0.3552, 0.0075, 0.933], ["O", 0.3949, 0.0029, 0.7158], ["Ta", 0.684, 0.6598, 0.9315], ["O", 0.1756, 0.4338, 0.7673], ["Ta", 0.1585, 0.5048, 0.6839], ["O", 0.2014, 0.0254, 0.9128], ["O", 0.5811, 0.942, 0.8108], ["Sc", 0.3432, 0.8548, 0.6808], ["O", 0.8599, 0.2116, 0.7878], ["O", 0.4969, 0.0145, 0.6562], ["O", 0.4058, 0.4236, 0.766], ["Ta", 0.1533, 0.1529, 0.9306], ["Sc", 0.5114, 0.8275, 0.8956], ["Sc", 0.4819, 0.1924, 0.6875], ["O", 0.0816, 0.1922, 0.7103], ["O", 0.3107, 0.6367, 0.9632], ["Sc", 0.5241, 0.6691, 0.6836], ["O", 0.2334, 0.657, 0.8166], ["O", 0.8687, 0.6306, 0.7239], ["O", 0.6903, 0.0347, 0.9063], ["Ta", 0.7599, 0.0158, 0.7904], ["O", 0.4996, 0.025, 0.9638], ["O", 0.8535, 0.1724, 0.6546], ["Ta", 0.8173, 0.2991, 0.6867], ["O", 0.8096, 0.8893, 0.7676], ["O", 0.9938, 0.1185, 0.9069], ["O", 0.6744, 0.3122, 0.6573], ["O", 0.6283, 0.8446, 0.8591], ["O", 0.8135, 0.6679, 0.9628], ["Sc", 0.8167, 0.0039, 0.9369], ["O", 0.4829, 0.0953, 0.8416], ["O", 0.183, 0.3308, 0.9628], ["O", 0.216, 0.7809, 0.7546], ["O", 0.0032, 0.5114, 0.9629], ["Sc", 0.8227, 0.0188, 0.8672], ["O", 0.6357, 0.0064, 0.7552], ["O", 0.6729, 0.831, 0.9631], ["O", 0.0051, 0.0276, 0.9628], ["Sc", 0.5478, 0.4953, 0.7988], ["O", 0.6618, 0.8341, 0.657], ["Sc", 0.8925, 0.3512, 0.8233], ["O", 0.1729, 0.8446, 0.6553], ["O", 0.8555, 0.6767, 0.6567], ["O", 0.3712, 0.7147, 0.8625], ["O", 0.5004, 0.5186, 0.9621], ["O", 0.1885, 0.8408, 0.9626], ["Ta", 0.7794, 0.7382, 0.7385], ["O", 0.4961, 0.6466, 0.9155], ["O", 0.9975, 0.5172, 0.8544], ["O", 0.7964, 0.1725, 0.8501], ["Ta", 0.478, 0.7406, 0.8251], ["O", 0.7227, 0.383, 0.8451], ["O", 0.5017, 0.5145, 0.6565], ["Ta", 0.8516, 0.5484, 0.8754], ["O", 0.379, 0.0286, 0.7762], ["O", 0.3813, 0.2733, 0.8154], ["Sc", 0.1275, 0.6586, 0.9327], ["O", 0.1919, 0.1521, 0.7628], ["O", 0.8711, 0.9837, 0.8234], ["Sc", 0.7057, 0.2336, 0.9357], ["O", 0.6647, 0.3427, 0.9645], ["O", 0.1605, 0.3674, 0.655], ["O", 0.3328, 0.6664, 0.6568], ["O", 0.0918, 0.9089, 0.7199], ["O", 0.4573, 0.7961, 0.7109], ["O", 0.5088, 0.1464, 0.9106], ["Ta", 0.3204, 0.5003, 0.9338], ["O", 0.5997, 0.6389, 0.7237], ["O", 0.9704, 0.5149, 0.7815], ["O", 0.9954, 0.6624, 0.9035]]}, "structure_after_r2scan": {"lattice_angstrom": [[9.228, 5.328, 0.0], [-9.228, 5.328, 0.0], [0.0, 0.0, 44.291]], "sites_fractional": [["Si", 0.9956, 0.496, 0.6184], ["Si", 0.169, 0.8363, 0.6189], ["Si", 0.0014, 0.0021, 0.6179], ["Si", 0.1674, 0.337, 0.6179], ["Si", 0.3345, 0.665, 0.6186], ["Si", 0.3355, 0.1678, 0.6196], ["Si", 0.5034, 0.5025, 0.6202], ["Si", 0.6673, 0.833, 0.6201], ["Si", 0.5, 0.0022, 0.6196], ["Si", 0.6682, 0.3308, 0.619], ["Si", 0.8365, 0.6689, 0.6197], ["Si", 0.8372, 0.1658, 0.6163], ["C", 0.1659, 0.6651, 0.6057], ["C", 0.3346, 0.0011, 0.6045], ["C", 0.1689, 0.1697, 0.6052], ["C", 0.336, 0.501, 0.6045], ["C", 0.4999, 0.8341, 0.6058], ["C", 0.5029, 0.3348, 0.6057], ["C", 0.6693, 0.6682, 0.6053], ["C", 0.8331, 0.998, 0.6041], ["C", 0.6681, 0.1652, 0.6046], ["C", 0.8323, 0.4994, 0.605], ["C", 0.0027, 0.8355, 0.6047], ["C", 0.0007, 0.3342, 0.6033], ["Si", 0.1664, 0.6662, 0.5623], ["Si", 0.3335, 0.0001, 0.5621], ["Si", 0.1674, 0.1673, 0.5622], ["Si", 0.3341, 0.5003, 0.562], ["Si", 0.4998, 0.8334, 0.5625], ["Si", 0.5008, 0.3339, 0.5626], ["Si", 0.6672, 0.6669, 0.5626], ["Si", 0.8327, 0.9988, 0.5617], ["Si", 0.6663, 0.166, 0.5619], ["Si", 0.8326, 0.4997, 0.5622], ["Si", 0.0004, 0.8338, 0.5621], ["Si", 0.0002, 0.3337, 0.5613], ["C", 0.1667, 0.5, 0.5478], ["C", 0.3333, 0.8333, 0.5478], ["C", 0.1667, 1.0, 0.5478], ["C", 0.3333, 0.3333, 0.5478], ["C", 0.5, 0.6667, 0.5478], ["C", 0.5, 0.1667, 0.5478], ["C", 0.6667, 0.5, 0.5478], ["C", 0.8333, 0.8333, 0.5478], ["C", 0.6667, 1.0, 0.5478], ["C", 0.8333, 0.3333, 0.5478], ["C", 0.0, 0.6667, 0.5478], ["C", 0.0, 0.1667, 0.5478], ["Si", 0.1667, 0.5, 0.505], ["Si", 0.3333, 0.8333, 0.505], ["Si", 0.1667, 1.0, 0.505], ["Si", 0.3333, 0.3333, 0.505], ["Si", 0.5, 0.6667, 0.505], ["Si", 0.5, 0.1667, 0.505], ["Si", 0.6667, 0.5, 0.505], ["Si", 0.8333, 0.8333, 0.505], ["Si", 0.6667, 1.0, 0.505], ["Si", 0.8333, 0.3333, 0.505], ["Si", 0.0, 0.6667, 0.505], ["Si", 0.0, 0.1667, 0.505], ["C", 0.1667, 0.6667, 0.4908], ["C", 0.3333, 0.0, 0.4908], ["C", 0.1667, 0.1667, 0.4908], ["C", 0.3333, 0.5, 0.4908], ["C", 0.5, 0.8333, 0.4908], ["C", 0.5, 0.3333, 0.4908], ["C", 0.6667, 0.6667, 0.4908], ["C", 0.8333, 0.0, 0.4908], ["C", 0.6667, 0.1667, 0.4908], ["C", 0.8333, 0.5, 0.4908], ["C", 0.0, 0.8333, 0.4908], ["C", 0.0, 0.3333, 0.4908], ["Si", 0.1667, 0.6667, 0.4482], ["Si", 0.3333, 0.0, 0.4482], ["Si", 0.1667, 0.1667, 0.4482], ["Si", 0.3333, 0.5, 0.4482], ["Si", 0.5, 0.8333, 0.4482], ["Si", 0.5, 0.3333, 0.4482], ["Si", 0.6667, 0.6667, 0.4482], ["Si", 0.8333, 0.0, 0.4482], ["Si", 0.6667, 0.1667, 0.4482], ["Si", 0.8333, 0.5, 0.4482], ["Si", 0.0, 0.8333, 0.4482], ["Si", 0.0, 0.3333, 0.4482], ["C", 1.0, 0.5, 0.4341], ["C", 0.1667, 0.8333, 0.4341], ["C", 0.0, 0.0, 0.4341], ["C", 0.1667, 0.3333, 0.4341], ["C", 0.3333, 0.6667, 0.4341], ["C", 0.3333, 0.1667, 0.4341], ["C", 0.5, 0.5, 0.4341], ["C", 0.6667, 0.8333, 0.4341], ["C", 0.5, 1.0, 0.4341], ["C", 0.6667, 0.3333, 0.4341], ["C", 0.8333, 0.6667, 0.4341], ["C", 0.8333, 0.1667, 0.4341], ["Si", 1.0, 0.5, 0.3913], ["Si", 0.1667, 0.8333, 0.3913], ["Si", 0.0, 0.0, 0.3913], ["Si", 0.1667, 0.3333, 0.3913], ["Si", 0.3333, 0.6667, 0.3913], ["Si", 0.3333, 0.1667, 0.3913], ["Si", 0.5, 0.5, 0.3913], ["Si", 0.6667, 0.8333, 0.3913], ["Si", 0.5, 1.0, 0.3913], ["Si", 0.6667, 0.3333, 0.3913], ["Si", 0.8333, 0.6667, 0.3913], ["Si", 0.8333, 0.1667, 0.3913], ["C", 0.1667, 0.6667, 0.3771], ["C", 0.3333, 0.0, 0.3771], ["C", 0.1667, 0.1667, 0.3771], ["C", 0.3333, 0.5, 0.3771], ["C", 0.5, 0.8333, 0.3771], ["C", 0.5, 0.3333, 0.3771], ["C", 0.6667, 0.6667, 0.3771], ["C", 0.8333, 0.0, 0.3771], ["C", 0.6667, 0.1667, 0.3771], ["C", 0.8333, 0.5, 0.3771], ["C", 0.0, 0.8333, 0.3771], ["C", 0.0, 0.3333, 0.3771], ["H", 0.1667, 0.6667, 0.3529], ["H", 0.3333, 0.0, 0.3529], ["H", 0.1667, 0.1667, 0.3529], ["H", 0.3333, 0.5, 0.3529], ["H", 0.5, 0.8333, 0.3529], ["H", 0.5, 0.3333, 0.3529], ["H", 0.6667, 0.6667, 0.3529], ["H", 0.8333, 0.0, 0.3529], ["H", 0.6667, 0.1667, 0.3529], ["H", 0.8333, 0.5, 0.3529], ["H", 0.0, 0.8333, 0.3529], ["H", 0.0, 0.3333, 0.3529], ["Si", 0.9978, 0.4996, 0.9991], ["Si", 0.1685, 0.8322, 0.9998], ["Si", 0.9987, 0.0021, 0.0003], ["Si", 0.1664, 0.331, 0.0005], ["Si", 0.3282, 0.6611, 0.0], ["Si", 0.3292, 0.1625, 0.9999], ["Si", 0.5, 0.5003, 0.9999], ["Si", 0.6653, 0.83, 0.9998], ["Si", 0.4992, 0.0035, 0.0003], ["Si", 0.6656, 0.3353, 0.0001], ["Si", 0.8308, 0.6651, 0.9999], ["Si", 0.8294, 0.1665, 0.9999], ["C", 0.1651, 0.6652, 0.0143], ["C", 0.332, 0.9992, 0.0146], ["C", 0.1655, 0.1656, 0.0146], ["C", 0.3326, 0.4981, 0.0143], ["C", 0.4975, 0.8322, 0.0124], ["C", 0.4963, 0.3318, 0.0133], ["C", 0.6651, 0.6652, 0.0146], ["C", 0.8307, 0.9993, 0.0139], ["C", 0.6656, 0.1678, 0.0146], ["C", 0.8328, 0.5006, 0.0142], ["C", 0.0, 0.8338, 0.0127], ["C", 0.9991, 0.3321, 0.0131], ["Si", 0.1663, 0.6664, 0.0567], ["Si", 0.3331, 0.9999, 0.057], ["Si", 0.1666, 0.1665, 0.057], ["Si", 0.3332, 0.4995, 0.0569], ["Si", 0.4993, 0.833, 0.0563], ["Si", 0.4991, 0.333, 0.0565], ["Si", 0.6662, 0.6661, 0.0569], ["Si", 0.8328, 0.9998, 0.0567], ["Si", 0.6666, 0.1669, 0.0569], ["Si", 0.8334, 0.5002, 0.0566], ["Si", 0.0001, 0.8333, 0.0563], ["Si", 0.9997, 0.3331, 0.0564], ["C", 0.1667, 0.5, 0.0709], ["C", 0.3333, 0.8333, 0.0709], ["C", 0.1667, 1.0, 0.0709], ["C", 0.3333, 0.3333, 0.0709], ["C", 0.5, 0.6667, 0.0709], ["C", 0.5, 0.1667, 0.0709], ["C", 0.6667, 0.5, 0.0709], ["C", 0.8333, 0.8333, 0.0709], ["C", 0.6667, 1.0, 0.0709], ["C", 0.8333, 0.3333, 0.0709], ["C", 0.0, 0.6667, 0.0709], ["C", 0.0, 0.1667, 0.0709], ["Si", 0.1667, 0.5, 0.1137], ["Si", 0.3333, 0.8333, 0.1137], ["Si", 0.1667, 1.0, 0.1137], ["Si", 0.3333, 0.3333, 0.1137], ["Si", 0.5, 0.6667, 0.1137], ["Si", 0.5, 0.1667, 0.1137], ["Si", 0.6667, 0.5, 0.1137], ["Si", 0.8333, 0.8333, 0.1137], ["Si", 0.6667, 1.0, 0.1137], ["Si", 0.8333, 0.3333, 0.1137], ["Si", 0.0, 0.6667, 0.1137], ["Si", 0.0, 0.1667, 0.1137], ["C", 0.1667, 0.6667, 0.1279], ["C", 0.3333, 0.0, 0.1279], ["C", 0.1667, 0.1667, 0.1279], ["C", 0.3333, 0.5, 0.1279], ["C", 0.5, 0.8333, 0.1279], ["C", 0.5, 0.3333, 0.1279], ["C", 0.6667, 0.6667, 0.1279], ["C", 0.8333, 0.0, 0.1279], ["C", 0.6667, 0.1667, 0.1279], ["C", 0.8333, 0.5, 0.1279], ["C", 0.0, 0.8333, 0.1279], ["C", 0.0, 0.3333, 0.1279], ["Si", 0.1667, 0.6667, 0.1706], ["Si", 0.3333, 0.0, 0.1706], ["Si", 0.1667, 0.1667, 0.1706], ["Si", 0.3333, 0.5, 0.1706], ["Si", 0.5, 0.8333, 0.1706], ["Si", 0.5, 0.3333, 0.1706], ["Si", 0.6667, 0.6667, 0.1706], ["Si", 0.8333, 0.0, 0.1706], ["Si", 0.6667, 0.1667, 0.1706], ["Si", 0.8333, 0.5, 0.1706], ["Si", 0.0, 0.8333, 0.1706], ["Si", 0.0, 0.3333, 0.1706], ["C", 1.0, 0.5, 0.1846], ["C", 0.1667, 0.8333, 0.1846], ["C", 0.0, 0.0, 0.1846], ["C", 0.1667, 0.3333, 0.1846], ["C", 0.3333, 0.6667, 0.1846], ["C", 0.3333, 0.1667, 0.1846], ["C", 0.5, 0.5, 0.1846], ["C", 0.6667, 0.8333, 0.1846], ["C", 0.5, 1.0, 0.1846], ["C", 0.6667, 0.3333, 0.1846], ["C", 0.8333, 0.6667, 0.1846], ["C", 0.8333, 0.1667, 0.1846], ["Si", 1.0, 0.5, 0.2274], ["Si", 0.1667, 0.8333, 0.2274], ["Si", 0.0, 0.0, 0.2274], ["Si", 0.1667, 0.3333, 0.2274], ["Si", 0.3333, 0.6667, 0.2274], ["Si", 0.3333, 0.1667, 0.2274], ["Si", 0.5, 0.5, 0.2274], ["Si", 0.6667, 0.8333, 0.2274], ["Si", 0.5, 1.0, 0.2274], ["Si", 0.6667, 0.3333, 0.2274], ["Si", 0.8333, 0.6667, 0.2274], ["Si", 0.8333, 0.1667, 0.2274], ["C", 0.1667, 0.6667, 0.2416], ["C", 0.3333, 0.0, 0.2416], ["C", 0.1667, 0.1667, 0.2416], ["C", 0.3333, 0.5, 0.2416], ["C", 0.5, 0.8333, 0.2416], ["C", 0.5, 0.3333, 0.2416], ["C", 0.6667, 0.6667, 0.2416], ["C", 0.8333, 0.0, 0.2416], ["C", 0.6667, 0.1667, 0.2416], ["C", 0.8333, 0.5, 0.2416], ["C", 0.0, 0.8333, 0.2416], ["C", 0.0, 0.3333, 0.2416], ["H", 0.1667, 0.6667, 0.2658], ["H", 0.3333, 0.0, 0.2658], ["H", 0.1667, 0.1667, 0.2658], ["H", 0.3333, 0.5, 0.2658], ["H", 0.5, 0.8333, 0.2658], ["H", 0.5, 0.3333, 0.2658], ["H", 0.6667, 0.6667, 0.2658], ["H", 0.8333, 0.0, 0.2658], ["H", 0.6667, 0.1667, 0.2658], ["H", 0.8333, 0.5, 0.2658], ["H", 0.0, 0.8333, 0.2658], ["H", 0.0, 0.3333, 0.2658], ["O", 0.2969, 0.3228, 0.9135], ["O", 0.7623, 0.3283, 0.8963], ["Ta", 0.9176, 0.0568, 0.6885], ["O", 0.3305, 0.8319, 0.9146], ["Ta", 0.2716, 0.3049, 0.7348], ["O", 0.8414, 0.8788, 0.7065], ["O", 0.3075, 0.1396, 0.9626], ["O", 0.1629, 0.6623, 0.6987], ["O", 0.0793, 0.8557, 0.791], ["O", 0.8423, 0.6218, 0.845], ["O", 0.3787, 0.5098, 0.8244], ["Ta", 0.1638, 0.57, 0.7756], ["O", 0.1059, 0.311, 0.8358], ["O", 0.7054, 0.5392, 0.9041], ["Ta", 0.1907, 0.937, 0.7581], ["O", 0.6179, 0.3164, 0.7791], ["O", 0.9823, 0.4793, 0.6563], ["O", 0.988, 0.3848, 0.7074], ["O", 0.4104, 0.7232, 0.7814], ["Sc", 0.6384, 0.1454, 0.8698], ["O", 0.8144, 0.1597, 0.9626], ["O", 0.7817, 0.1114, 0.7039], ["Sc", 0.7811, 0.4263, 0.7505], ["O", 0.9981, 0.0121, 0.6548], ["O", 0.2926, 0.4771, 0.7104], ["O", 0.3454, 0.1671, 0.6559], ["Sc", 0.0052, 0.7109, 0.6856], ["O", 0.7971, 0.8291, 0.9106], ["O", 0.6818, 0.2854, 0.7134], ["Sc", 0.2426, 0.3179, 0.805], ["O", 0.3978, 0.2794, 0.7129], ["Sc", 0.8727, 0.7555, 0.8097], ["Ta", 0.4518, 0.8751, 0.7497], ["Sc", 0.1912, 0.5064, 0.8558], ["O", 0.6452, 0.6843, 0.8095], ["O", 0.2119, 0.5288, 0.9076], ["Ta", 0.5026, 0.1611, 0.8102], ["O", 0.7727, 0.5996, 0.7728], ["Ta", 0.3464, 0.9971, 0.9329], ["O", 0.3798, 0.983, 0.7192], ["Ta", 0.6895, 0.656, 0.9317], ["O", 0.1765, 0.3999, 0.7686], ["Ta", 0.1635, 0.4938, 0.6841], ["O", 0.1916, 0.0142, 0.9132], ["O", 0.6121, 0.9315, 0.8136], ["Sc", 0.3458, 0.845, 0.6831], ["O", 0.8922, 0.1782, 0.7896], ["O", 0.493, 0.0082, 0.6571], ["O", 0.4087, 0.4095, 0.7663], ["Ta", 0.1492, 0.1459, 0.9314], ["Sc", 0.4921, 0.8026, 0.8929], ["Sc", 0.479, 0.1832, 0.687], ["O", 0.08, 0.1776, 0.7114], ["O", 0.3102, 0.6322, 0.9628], ["Sc", 0.5374, 0.6691, 0.6851], ["O", 0.1582, 0.5835, 0.8157], ["O", 0.8507, 0.5889, 0.7177], ["O", 0.6677, 0.0063, 0.9061], ["Ta", 0.7814, 0.9837, 0.7909], ["O", 0.4981, 0.0243, 0.9633], ["O", 0.8537, 0.1705, 0.6536], ["Ta", 0.8134, 0.2862, 0.6851], ["O", 0.8462, 0.8722, 0.7682], ["O", 0.9903, 0.1109, 0.9079], ["O", 0.674, 0.3096, 0.6565], ["O", 0.6273, 0.8036, 0.861], ["O", 0.8176, 0.6647, 0.963], ["Sc", 0.8087, 0.9972, 0.9365], ["O", 0.4556, 0.0472, 0.8449], ["O", 0.1834, 0.3267, 0.9627], ["O", 0.2247, 0.7586, 0.7557], ["O", 0.0027, 0.5059, 0.9627], ["Sc", 0.8295, 0.9686, 0.8687], ["O", 0.6485, 0.9697, 0.7572], ["O", 0.674, 0.8241, 0.9628], ["O", 0.0005, 0.0237, 0.963], ["Sc", 0.5658, 0.4713, 0.7943], ["O", 0.6633, 0.8333, 0.657], ["Sc", 0.9058, 0.2959, 0.8271], ["O", 0.175, 0.8354, 0.6562], ["O", 0.8552, 0.6744, 0.656], ["O", 0.3663, 0.713, 0.8564], ["O", 0.502, 0.5142, 0.9622], ["O", 0.188, 0.8334, 0.9627], ["Ta", 0.8069, 0.7272, 0.7361], ["O", 0.5017, 0.638, 0.9148], ["O", 0.9816, 0.46, 0.8594], ["O", 0.8121, 0.1323, 0.8553], ["Ta", 0.4984, 0.7232, 0.8241], ["O", 0.6932, 0.2699, 0.8308], ["O", 0.5042, 0.5154, 0.6566], ["Ta", 0.8634, 0.5264, 0.8788], ["O", 0.4034, 0.0129, 0.7781], ["O", 0.4083, 0.2663, 0.8172], ["Sc", 0.1386, 0.6518, 0.9342], ["O", 0.2069, 0.1282, 0.7612], ["O", 0.8807, 0.9406, 0.8258], ["Sc", 0.6866, 0.218, 0.9354], ["O", 0.6652, 0.3396, 0.9638], ["O", 0.1599, 0.359, 0.6546], ["O", 0.3324, 0.6594, 0.6571], ["O", 0.0547, 0.8523, 0.7266], ["O", 0.4578, 0.7861, 0.7135], ["O", 0.4973, 0.1314, 0.9097], ["Ta", 0.3266, 0.4926, 0.9342], ["O", 0.6192, 0.6392, 0.7243], ["O", 0.9643, 0.4786, 0.7707], ["O", 0.0065, 0.656, 0.9032]]}, "definitions": "The barrier for holes is the channel's valence edge less the insulator's, and that for electrons is the insulator's conduction edge less the channel's. By our own rule, the glass's valence edge passes over one filled level for every 20 anions, which in oxides usually puts it 0.2 to 0.7 eV under the highest, and with nitrogen can put it further. Its conduction edge passes over up to as many empty levels that are spread over fewer than ten atoms.", "run_times": ["r²SCAN and HSE06 on the channel's crystal (8 atoms): 8 s on 16 vCPUs (Intel Xeon).", "melt, quench and vibrations of the glass with PET-MAD, 6 runs (102 atoms): 1,487 to 1,581 s each on 4 vCPUs (AMD EPYC).", "r²SCAN relaxation of the glass in the DFT code, 6 runs (102 atoms): 207 to 460 s each on 16 vCPUs (AMD EPYC).", "levels of the glass in the DFT code, once with HSE06 and twice with dielectric-dependent PBE0, 6 runs (102 atoms): 228 to 411 s each on 16 vCPUs (AMD EPYC).", "melt and quench of the insulator on the channel with PET-MAD, 10 runs (276 atoms): 1,084 to 2,004 s each on 16 vCPUs (AMD EPYC).", "r²SCAN relaxation of the stack in the DFT code, 10 runs (372 atoms): 209 to 361 s each on 16 vCPUs (AMD EPYC)."]}